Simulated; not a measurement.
{"formula": "SiC", "crystal": "3C-SiC", "space_group": "F-43m", "property": "how much a point defect lowers the lattice thermal conductivity", "of": {"defect": "Br on C's site", "site": "4c (0.25, 0.25, 0.25)", "charge": 1, "unpaired_electrons": 0, "guest's_distance_from_that_site_in_r²SCAN_Å": 0.0, "masses_amu": {"Br": 79.9, "C": 12.0}, "1e20_per_cm3_as_percent_of_the_atoms": 0.1}, "series": ["Defects on C's site in 3C-SiC, at a charge of +1, as scatterers of heat", "Br on C's site in 3C-SiC, at each charge, as a scatterer of heat", "Br on C's site in different crystals, at a charge of +1, as a scatterer of heat"], "method": {"programs": "VASP 6.6.1 for the forces, phono3py 4.13 for three-phonon scattering and the Boltzmann equation, FourPhonon 1.3 for four-phonon scattering, and our own scripts for the sum over the three lowest branches, isotope scattering (by Tamura's formula), relaxations, force constants and T-matrix", "steps": ["The defect's spin and starting structure were taken from a separate search of ours in VASP, among several structures. By that search's energies in r²SCAN, set against HSE06's band edges, this is its stable charge for Fermi levels from 1.78 to 2.19 eV above the valence-band top, in a gap of 2.23 eV.", "It was relaxed in r²SCAN in supercells of 64 and 216 sites, and from r²SCAN's structure in HSE06 and in PBEsol in 64, each at that method's own lattice constants, in a uniform background charge. Since one k-point can distort a defect in the small supercell, r²SCAN relaxed it there with 4 symmetric ones, and the force that one alone then leaves was taken out of the other two methods' relaxations. Its distances and stretching constants are given for the large supercell in r²SCAN, and for the small one in the other two.", "In each of those, force constants were calculated for the guest and its first neighbours, and for any far-moved or spin-bearing atoms and their neighbours, by moves of ±0.02 Å, with symmetry used for equivalent atoms. HSE06 and PBEsol take the change from the small supercell to the large one from r²SCAN. Further out, to about 8 Å, the change in the force constants comes from the defect's strain and the pure crystal's third-order constants.", "Each phonon's rate of scattering is the T-matrix's, which holds to all orders for one defect in an endless crystal (after Mingo and others, 2010). It's averaged over the defect's orientations, multiplied by the concentration, and added to the phonon's other rates. A rate that is given for a frequency is a weighted mean over the phonons within about 12% of it, each scaled to it as the fourth power (or within about 20% and as the square, for the pure crystal's). So near a sharp resonance it can be far from the rate at that very frequency. Mass and bonds interfere, so their separate parts don't add up to the whole. A resonance here is a frequency at which one scattering channel's phase shift rises through an odd multiple of π/2, where that channel scatters as strongly as it can. It may be sharp or very broad, and is counted only if the shift goes on by at least 0.1π before it falls back. The shifts are found with the crystal's spectrum smoothed over about 0.2% of its highest frequency, so a resonance that needs a sharper feature of that spectrum, such as a flat band's edge, isn't counted. In 200 tests on coarser grids of frequencies and wavevectors, 96% gave the same result within 3%. In the others the lowest resonance moved by up to 60%, or was found on only one grid.", "The pure crystal was relaxed in each method, at 0 K and with no thermal expansion. HSE06's was relaxed in r²SCAN with the hybrid's change in the forces and stress added, as found in a supercell of 64 atoms.", "Its harmonic force constants come from moving each atom by ±0.02 Å, in r²SCAN in a supercell of 216 atoms. HSE06's and PBEsol's are those, plus the method's own difference from r²SCAN in 64 atoms. Each supercell has one k-point, away from Γ, and a cutoff of 420 eV. The dipoles' long-range part has VASP's Born charges in PBEsol, and the electronic permittivity in r²SCAN from our DFT code. It's multiplied by 1.02 in HSE06 and 0.92 in PBEsol, as fitted to their distant force constants.", "Its third- and fourth-order constants were fitted to the forces in small, randomly shaken supercells, in r²SCAN and in PBEsol. HSE06 has no fit of its own. It takes r²SCAN's, with the third order multiplied by 1.02, the ratio of the two methods' cubic forces in one shaken supercell.", "The conductivity is the lattice's alone, with three-phonon, four-phonon and natural isotope scattering, and is a mean over directions unless one is named. Relaxation times were summed over a mesh of 29,791 wavevectors, except in the three lowest branches, which our own script summed over 6,000 distinct ones that crowd towards Γ. There the three- and four-phonon rates are interpolated, with the three-phonon ones near Γ calculated on meshes two and four times as fine. For longer waves than were calculated, both are taken to fall as the square of the frequency. What the full solution of the Boltzmann equation adds to the relaxation times' result was taken from a mesh of 9,261 wavevectors, and the tunnelling between branches was added."], "known_error": "This method missed our pass mark against measurements at 300 K. For 11 impurities that give few free carriers, r²SCAN's added thermal resistivity is typically off by a factor of 1.6, either way, where the mark was 1.5. The worst three are off by 2.5 to 3, and the conductivity itself typically by 22%. Of 21 pairs of their samples that differ clearly, 15 are in the right order. A twelfth impurity gave no result. It's much worse for dopants that give free carriers. For five in Si, 3C-SiC and GaN, the measured added resistivity is typically four times r²SCAN's, and can be far more, probably because the carriers' own scattering is left out. So these values aren't those of a crystal with that many free carriers. The change in the force constants is cut off beyond the nearest atoms, in every method alike. Against r²SCAN's own forces for a frozen sound wave, on ten dopants, that put the bonds' part of the scattering off by about 10% in the middle of the acoustic band, and by a typical factor of 1.5 (2.7 at worst) at the lowest frequencies tested, either way. Against published calculations of 12 defects, r²SCAN's added resistivity is within 40% for nine. For three shallow dopants it's about two to four times smaller than theirs, which we haven't explained."}, "results": {"r²SCAN": {"mean_conductivity_at_300_K_without_free_carriers_W_per_m_K": {"pure": 477, "1e17 per cm³": 473, "1e18 per cm³": 446, "1e19 per cm³": 349, "1e20 per cm³": 179, "1e21 per cm³": 56.8}, "defects_per_cm3_that_lower_it_by": {"a tenth": 1.8e+18, "half": 4.5e+19}, "with_1e20_defects_per_cm3": {"fall_at_300_K_percent": 63, "added_thermal_resistivity_at_300_K_m_K_per_kW": 3.5, "conductivity_at_300_K_with_part_of_the_scattering_W_per_m_K": {"the change of mass alone": 205, "the change of the bonds alone": 235}, "other_conductivities_W_per_m_K": {"at 200 K": {"pure": 921, "with_defects": 244}, "at 400 K": {"pure": 317, "with_defects": 144}, "at 600 K": {"pure": 190, "with_defects": 105}, "with boundaries that limit free paths to 20 nm, at 300 K": {"pure": 37.9, "with_defects": 29.1}, "with boundaries that limit free paths to 100 nm, at 300 K": {"pure": 115, "with_defects": 61.1}, "with boundaries that limit free paths to 1000 nm, at 300 K": {"pure": 282, "with_defects": 95.3}}, "below_which_half_of_the_heat_is_carried_by_relaxation_times_at_300_K": {"frequency_THz": {"pure": 5.7}, "free_path_nm": {"pure": 470}}, "mean_scattering_rates_of_phonons_at_300_K_per_ns": {"2 THz": {"by_the_defects": 0.77, "by_their_mass_alone": 0.45, "by_their_bonds_alone": 0.16, "in_the_pure_crystal": 1.9}, "3 THz": {"by_the_defects": 9.4, "by_their_mass_alone": 3.1, "by_their_bonds_alone": 1.1, "in_the_pure_crystal": 9.2}, "4 THz": {"by_the_defects": 350, "by_their_mass_alone": 16, "by_their_bonds_alone": 7.0, "in_the_pure_crystal": 8.1}, "6 THz": {"by_the_defects": 89, "by_their_mass_alone": 260, "by_their_bonds_alone": 290, "in_the_pure_crystal": 25}, "8 THz": {"by_the_defects": 130, "by_their_mass_alone": 110, "by_their_bonds_alone": 90, "in_the_pure_crystal": 28}, "12 THz": {"by_the_defects": 100, "by_their_mass_alone": 63, "by_their_bonds_alone": 110, "in_the_pure_crystal": 100}}}, "lowest_resonance": {"frequency_THz": 4.4}, "the_guest's_neighbours": [{"to": "4 Si", "distance_Å": 2.37, "stretching_constant_eV_per_Å2": 4.0}], "C's_neighbours_in_the_pure_crystal": [{"to": "4 Si", "distance_Å": 1.89, "stretching_constant_eV_per_Å2": 10.0}], "principal_stiffnesses_against_moving_that_atom_alone_eV_per_Å2": {"Br": [13.4, 13.4, 13.4], "C in the pure crystal": [25.4, 25.4, 25.4]}}, "HSE06": {"mean_conductivity_at_300_K_without_free_carriers_W_per_m_K": {"pure": 517, "1e17 per cm³": 512, "1e18 per cm³": 480, "1e19 per cm³": 368, "1e20 per cm³": 184, "1e21 per cm³": 59.0}, "defects_per_cm3_that_lower_it_by": {"a tenth": 1.6e+18, "half": 3.9e+19}, "with_1e20_defects_per_cm3": {"fall_at_300_K_percent": 64, "added_thermal_resistivity_at_300_K_m_K_per_kW": 3.5, "conductivity_at_300_K_with_part_of_the_scattering_W_per_m_K": {"the change of mass alone": 214, "the change of the bonds alone": 250}, "other_conductivities_W_per_m_K": {"at 200 K": {"pure": 986, "with_defects": 251}, "at 400 K": {"pure": 344, "with_defects": 148}, "at 600 K": {"pure": 207, "with_defects": 109}, "with boundaries that limit free paths to 20 nm, at 300 K": {"pure": 39.1, "with_defects": 29.6}, "with boundaries that limit free paths to 100 nm, at 300 K": {"pure": 121, "with_defects": 61.9}, "with boundaries that limit free paths to 1000 nm, at 300 K": {"pure": 305, "with_defects": 97.1}}, "below_which_half_of_the_heat_is_carried_by_relaxation_times_at_300_K": {"frequency_THz": {"pure": 5.8}, "free_path_nm": {"pure": 510}}, "mean_scattering_rates_of_phonons_at_300_K_per_ns": {"2 THz": {"by_the_defects": 0.72, "by_their_mass_alone": 0.45, "by_their_bonds_alone": 0.14, "in_the_pure_crystal": 1.9}, "3 THz": {"by_the_defects": 7.7, "by_their_mass_alone": 3.1, "by_their_bonds_alone": 0.98, "in_the_pure_crystal": 8.5}, "4 THz": {"by_the_defects": 180, "by_their_mass_alone": 16, "by_their_bonds_alone": 5.3, "in_the_pure_crystal": 7.4}, "6 THz": {"by_the_defects": 110, "by_their_mass_alone": 250, "by_their_bonds_alone": 250, "in_the_pure_crystal": 22}, "8 THz": {"by_the_defects": 120, "by_their_mass_alone": 110, "by_their_bonds_alone": 110, "in_the_pure_crystal": 28}, "12 THz": {"by_the_defects": 100, "by_their_mass_alone": 61, "by_their_bonds_alone": 100, "in_the_pure_crystal": 91}}}, "lowest_resonance": {"frequency_THz": 4.5}, "the_guest's_neighbours": [{"to": "4 Si", "distance_Å": 2.36, "stretching_constant_eV_per_Å2": 4.1}], "C's_neighbours_in_the_pure_crystal": [{"to": "4 Si", "distance_Å": 1.88, "stretching_constant_eV_per_Å2": 10.5}], "principal_stiffnesses_against_moving_that_atom_alone_eV_per_Å2": {"Br": [13.7, 13.7, 13.7], "C in the pure crystal": [26.1, 26.1, 26.1]}}, "PBEsol": {"mean_conductivity_at_300_K_without_free_carriers_W_per_m_K": {"pure": 463, "1e17 per cm³": 458, "1e18 per cm³": 430, "1e19 per cm³": 332, "1e20 per cm³": 167, "1e21 per cm³": 54.5}, "defects_per_cm3_that_lower_it_by": {"a tenth": 1.6e+18, "half": 4.1e+19}, "with_1e20_defects_per_cm3": {"fall_at_300_K_percent": 64, "added_thermal_resistivity_at_300_K_m_K_per_kW": 3.8, "conductivity_at_300_K_with_part_of_the_scattering_W_per_m_K": {"the change of mass alone": 194, "the change of the bonds alone": 228}, "other_conductivities_W_per_m_K": {"at 200 K": {"pure": 892, "with_defects": 232}, "at 400 K": {"pure": 306, "with_defects": 133}, "at 600 K": {"pure": 182, "with_defects": 96.8}, "with boundaries that limit free paths to 20 nm, at 300 K": {"pure": 37.5, "with_defects": 28.5}, "with boundaries that limit free paths to 100 nm, at 300 K": {"pure": 113, "with_defects": 59.2}, "with boundaries that limit free paths to 1000 nm, at 300 K": {"pure": 279, "with_defects": 91.9}}, "below_which_half_of_the_heat_is_carried_by_relaxation_times_at_300_K": {"frequency_THz": {"pure": 5.5}, "free_path_nm": {"pure": 510}}, "mean_scattering_rates_of_phonons_at_300_K_per_ns": {"2 THz": {"by_the_defects": 0.87, "by_their_mass_alone": 0.53, "by_their_bonds_alone": 0.15, "in_the_pure_crystal": 2.6}, "3 THz": {"by_the_defects": 11, "by_their_mass_alone": 3.7, "by_their_bonds_alone": 1.1, "in_the_pure_crystal": 8.7}, "4 THz": {"by_the_defects": 400, "by_their_mass_alone": 21, "by_their_bonds_alone": 6.3, "in_the_pure_crystal": 7.2}, "6 THz": {"by_the_defects": 90, "by_their_mass_alone": 260, "by_their_bonds_alone": 260, "in_the_pure_crystal": 25}, "8 THz": {"by_the_defects": 120, "by_their_mass_alone": 89, "by_their_bonds_alone": 110, "in_the_pure_crystal": 32}, "12 THz": {"by_the_defects": 100, "by_their_mass_alone": 71, "by_their_bonds_alone": 100, "in_the_pure_crystal": 100}}}, "lowest_resonance": {"frequency_THz": 4.2}, "the_guest's_neighbours": [{"to": "4 Si", "distance_Å": 2.38, "stretching_constant_eV_per_Å2": 4.2}], "C's_neighbours_in_the_pure_crystal": [{"to": "4 Si", "distance_Å": 1.89, "stretching_constant_eV_per_Å2": 10.1}], "principal_stiffnesses_against_moving_that_atom_alone_eV_per_Å2": {"Br": [12.6, 12.6, 12.6], "C in the pure crystal": [24.3, 24.3, 24.3]}}}, "agreement": "At 300 K, 1e20 of these defects per cm³ lower the mean conductivity by 63% in r²SCAN, 64% in HSE06 and 64% in PBEsol. So the methods agree closely on the added resistivity, whose largest value is 1.09 times the smallest. Beside that of the C that it replaces, the guest's mean stiffness is 47% lower in r²SCAN, 48% lower in HSE06 and 48% lower in PBEsol. In every method the changes of mass and of the bonds scatter about equally. The lowest resonance is at 4.4 THz in r²SCAN, 4.5 THz in HSE06 and 4.2 THz in PBEsol.", "structure": {"host": {"cell_in_Å": {"r²SCAN": {"a": 4.354}, "HSE06": {"a": 4.344}, "PBEsol": {"a": 4.358}}, "sites_in_r²SCAN": [["Si", "4a", 0.0, 0.0, 0.0], ["C", "4c", 0.25, 0.25, 0.25]], "starting_structure": "a measured one from the Crystallography Open Database"}, "the_guest's_place_in_r²SCAN_as_fractions_of_the_cell": [0.25, 0.25, 0.25], "nearby_atoms_in_r²SCAN_in_Å_from_the_guest_with_x_along_a_and_y_in_the_plane_of_a_and_b": [["Br", 0.0, 0.0, 0.0], ["Si", -1.37, -1.37, -1.37], ["Si", 1.37, 1.37, -1.37], ["Si", 1.37, -1.37, 1.37], ["Si", -1.37, 1.37, 1.37], ["C", 2.21, 2.21, 0.01], ["C", -2.21, -2.21, 0.01], ["C", -2.21, 0.01, -2.21], ["C", -0.01, 2.21, -2.21], ["C", 2.21, 0.01, 2.21], ["C", -0.01, -2.21, 2.21], ["C", 2.21, -2.21, -0.01], ["C", 0.01, -2.21, -2.21], ["C", 2.21, -0.01, -2.21], ["C", -2.21, 2.21, -0.01], ["C", -2.21, -0.01, 2.21], ["C", 0.01, 2.21, 2.21]]}, "notes": {"on all the methods": ["These values are for this defect alone, spread at random, with no clusters or precipitates. The higher concentrations may be far more than the crystal can dissolve.", "A charged defect comes with free carriers or with other defects that balance its charge, and their own scattering is left out, as is any heat that carriers conduct. For a shallow dopant, the free carriers can scatter more than the dopant does.", "The charge's pull on the ions is included only within the supercell. In 16 tests in r²SCAN, carrying it on to 11 Å by Coulomb's law typically raised the added resistivity by about 10% (from −4 to +21%), so it's probably a little low here, unless other charges screen that pull. The rates at the lowest frequencies typically rose by half, and at most nearly threefold, while some others fell. In 56 more tests it moved the lowest resonance by over 10% in about a tenth, and at most by a factor of two.", "Spin–orbit coupling is left out.", "In r²SCAN, the added resistivity at 1e20 per cm³ changes by 6.2% without the finest mesh of wavevectors, by relaxation times.", "In the small supercell, one k-point leaves a force of up to 0.16 eV/Å in r²SCAN on the structure that was relaxed with several. So the defect feels its periodic images strongly there, and the other methods' differences from r²SCAN are less sure.", "The pure crystal's own force constants and scattering rates were calculated once beforehand, in 93 core-hours, which the runs below leave out.", "VASP prints its BRMIX warning once in a charged cell's first, rough run, since that starts from neutral atoms' density. That one is harmless."], "on r²SCAN": ["Left free, it lost some of the symmetry of r²SCAN's structure in the small supercell, but gained only 3 meV by that. The single k-point lacks that symmetry too and is the likely cause, so it was relaxed again with the symmetry held, and that is the structure used."]}, "run_times": ["r²SCAN relaxation in VASP, 3 runs (64 to 216 atoms): 209 to 737 s each on 32 vCPUs (AMD EPYC).", "r²SCAN relaxation in VASP (64 atoms): 35 s on 16 vCPUs (AMD EPYC).", "r²SCAN force constants in VASP (64 atoms): 541 s on 16 vCPUs (Intel Xeon).", "the change in the force constants, and the supercell's stability, 4 runs: 1 to 3 s each on 4 vCPUs (AMD EPYC, Intel Xeon).", "r²SCAN force constants in VASP, 3 runs (216 atoms): 854 to 1,483 s each on 32 vCPUs (AMD EPYC).", "the T-matrix, and the Boltzmann equation in phono3py, 3 runs: 286 to 476 s each on 16 vCPUs (AMD EPYC, Intel Xeon).", "the scattering's phase shifts, for any resonances, 3 runs: 99 to 103 s each on 16 vCPUs (AMD EPYC).", "HSE06 relaxation in VASP (64 atoms): 237 s on 16 vCPUs (AMD EPYC).", "HSE06 force constants in VASP (64 atoms): 623 s on 16 vCPUs (AMD EPYC).", "PBEsol relaxation in VASP (64 atoms): 51 s on 16 vCPUs (Intel Xeon).", "PBEsol force constants in VASP (64 atoms): 205 s on 16 vCPUs (AMD EPYC)."]}